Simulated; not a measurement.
{"formula": "YRh2Si2", "space_group": "I4/mmm", "property": "phonon-limited electrical resistivity", "method": {"name": "Harmonic phonons and their coupling to the electrons by linear response in r²SCAN, without spin–orbit coupling, and then the Boltzmann equation, whose result our own script scales to the converged plasma energy", "program": "dft", "known_error": "In our tests it gave 0.35 to 1.6 times the measured resistivities of 37 compounds, and typically 0.85 times."}, "notes": ["The mesh of phonons stands for a supercell 11 Å wide. The electrons' smearing of 0.4 eV, with which the phonons were calculated, can hide a weak charge-density wave. For the sums over the Fermi surface, the phonons and their coupling were interpolated onto a much denser mesh.", "The resistivity that is given without an axis is the inverse of the conductivity's mean over directions, the mean free path is a mean too, and the plasma energy a root mean square.", "In our tests on 20 superconductors, λ in r²SCAN was typically 1.5 times the value inferred from experiment."], "caution": "Some of these results are doubtful; see the notes after them.", "values": {"resistivity_300K_microohm_cm": 19, "resistivity_by_axis_300K_microohm_cm": {"a": 26, "c": 12}, "resistivity_rise_300K_percent_per_K": 0.39, "resistivity_77K_microohm_cm": 2.2, "resistivity_of_8nm_wire_along_best_of_three_axes_300K_microohm_cm": 23, "current_weighted_mean_free_path_300K_nm": 9.6, "drude_lifetime_300K_fs": 14, "electronic_thermal_conductivity_by_wiedemann_franz_300K_W_per_m_K": 39, "plasma_energy_eV": 4.3, "plasma_energy_by_axis_eV": {"a": 3.7, "c": 5.3}, "root_mean_square_fermi_speed_1e6_m_per_s": 0.5, "states_of_both_spins_at_fermi_level_per_eV_per_atom": 0.46, "electron_phonon_coupling_lambda": 0.34, "transport_electron_phonon_coupling": 0.34, "phonon_energy_below_which_half_of_the_transport_coupling_lies_meV": 20, "phonon_energy_below_which_half_of_the_resistivity_at_77K_lies_meV": 17}, "structure": {"cell": {"a": 4.039, "c": 9.961}, "sites": [["Y", "2a", 0, 0, 0], ["Rh", "4d", 0, 0.5, 0.25], ["Si", "4e", 0, 0, 0.3774]], "relaxed_in": "r²SCAN", "starting_structure": "a calculated one from the Materials Project"}, "ground_state": {"method": "r²SCAN", "program": "dft", "energy_above_hull_meV_per_atom": 0, "magnetic_order": "none"}, "notes_on_the_results": {"notes": ["The density of states is averaged over much less than 0.1 eV, and a mean over that range differs from it.", "In μΩ cm, the resistivity is 1207 times the transport coupling, λ_tr, over the square of the plasma energy in eV, times 0.91 for how fully 300 K excites the phonons, and times 0.94 for the rest: the current favours the states that scatter least, and the bands change within kT of the Fermi level. The rise with temperature and the value at 77 K are by Ziman's formula, which at 77 K lay 10 to 80% above the full Boltzmann equation in our tests.", "The wire is a square one along c, the best of three directions at right angles, whose walls scatter every electron diffusely. Wires in other directions may differ: in our two tests on cubic metals, they gave up to 7% more in NiAl, and about twice as much in ReO₃.", "The mean free path isn't scaled to the converged plasma energy, and its convergence with the mesh for the Fermi surface wasn't checked. With an eighth of the points on the mesh for the Fermi surface, the resistivity comes out within 1%, and the wire's differs by 1%. The full mesh's density of states is within 3% of the converged one. The phonons' own mesh wasn't refined. At q = (0.5, 0, 0.5) in the reciprocal axes of the cell that is given, where a distortion would double the primitive cell, the phonons are merely interpolated, so an instability there could be missed."]}, "run_times": {"this_property": ["r²SCAN single point, 2 runs (5 atoms): 5 s (128 k-points) and 8 s (1,125 k-points) on 4 vCPUs (AMD EPYC).", "r²SCAN relaxation (5 atoms, 512 k-points, 4 steps): 9 s on 4 vCPUs (AMD EPYC).", "r²SCAN DFPT electron–phonon coupling with its ground state, Boltzmann resistivity and Eliashberg equations (5 atoms, 432 k-points, 16-point q-mesh, 8,192-point fine k- and q-mesh): 38 min on 16 vCPUs (AMD EPYC).", "Together these used 10 vCPU-hours."]}}